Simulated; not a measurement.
{"formula": "Ti4Pd3Pt", "space_group": "Pmmm", "property": "magnetic ground state among collinear orders", "method": {"name": "r²SCAN", "program": "dft", "known_error": "On metals with no moment on V to Ni or in an f shell in our tests, it told rightly whether a magnet has a net moment or is an antiferromagnet in 4 of 7, gave moments to 7 of 18 that have no magnetic order, and made weak magnets' moments several times too large. Its competing phases and elements may have used any of our builds. Put on one zero, their energies agreed within 0.13 meV per atom in nine of ten, but about one magnetic run in fifty ended in another state."}, "notes": ["The moments are spins alone, and a site's is that within a sphere whose radius is about 0.4 of its atom's shortest bond.", "A label such as Ti1 counts that element's sites, in the structure's order.", "The values with spin–orbit coupling rest on a further run, with no atom moved and the spins started along c. All the others leave it out.", "The polarisation is averaged over about 0.1 eV."], "caution": "Some of these results are doubtful; see the notes after them.", "structure": {"cell": {"a": 2.823, "b": 4.712, "c": 9.443}, "sites": [["Ti", "1a", 0, 0, 0], ["Ti", "1c", 0, 0, 0.5], ["Ti", "2r", 0, 0.5, 0.2521], ["Pd", "1f", 0.5, 0.5, 0], ["Pd", "2s", 0.5, 0, 0.2451], ["Pt", "1h", 0.5, 0.5, 0.5]], "relaxed_in": "r²SCAN", "starting_structure": "a calculated one from the Alexandria database"}, "values": {"magnetic_order": "ferromagnetic", "kind_of_order_is_decided_in_this_method": false, "net_moment_μB_per_formula_unit": 2.81, "magnetisation_T": 0.26, "site_moments_μB": {"Ti1": 0.5, "Ti2": 0.54, "Ti3": 0.55, "Pd1": 0.04, "Pd2": 0.05}, "spin_polarisation_at_fermi_level_percent": 21, "with_spin_orbit": {"sizes_of_spin_moments_μB": {"Ti": 0.59}, "net_spin_moment_μB_per_formula_unit": 3.11}, "without_it_on_the_same_k_points": {"sizes_of_spin_moments_μB": {"Ti": 0.59}, "net_spin_moment_μB_per_formula_unit": 3.16}, "list_of_orders": [{"order": "parallel spins", "energy_meV_per_magnetic_atom": 0}, {"order": "spins opposed in none of the Ti2–Ti3 pairs at 3.32 Å, all of the Ti1–Ti3 pairs at 3.35 Å and none of the Ti3–Ti3 pairs at 4.68 Å", "energy_meV_per_magnetic_atom": 1.5}, {"order": "spins opposed in all of the Ti2–Ti3 pairs at 3.32 Å, all of the Ti1–Ti3 pairs at 3.35 Å and none of the Ti3–Ti3 pairs at 4.68 Å", "energy_meV_per_magnetic_atom": 2.0}]}, "ground_state": {"method": "r²SCAN", "program": "dft", "energy_above_hull_meV_per_atom": 97}, "notes_on_the_results": {"notes": ["By their coarse meshes of k-points, the list's energies can be several meV off.", "The magnetic order is undecided, since the lowest states are too close to rank with confidence. One of them has a net moment of 1.7 μB per formula unit, and the values are for another. DFT often gives a metal weak moments that the real one lacks, so this one's may not be real.", "This is the lowest state found from 23 collinear starts. The list's distances and energies, per Ti, are from rougher runs with fewer k-points, on the structure relaxed from parallel spins. With the two compared states relaxed and with the full k-points, the best other state lies 0.8 meV per Ti higher. The list leaves out further states, from +3.2 up."]}}